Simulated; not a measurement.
{"formula": "TaV5Mo6", "space_group": "Immm", "property": "relaxed structure and formation energy", "method": {"name": "r²SCAN", "program": "dft", "known_error": "On alloys and other crystals with few anions or none in our tests, it missed measured formation enthalpies by 0.05 eV per atom and volumes by 1.5% on average. Its competing phases and elements may have used any of our builds. Put on one zero, their energies agreed within 0.13 meV per atom in nine of ten, but about one magnetic run in fifty ended in another state."}, "notes": ["A learned potential took the relaxation's first steps, and DFT finished it. No distortion of lower symmetry was looked for, except any that an order of spins or orbitals brings, so the crystal may be unstable against one.", "The values with spin–orbit coupling rest on a further run, with no atom moved. All the others leave it out.", "The hull is built from a list of measured and predicted phases of these elements, in the same method. Most of those were relaxed by a learned potential and then loosely by DFT, which in a few left the potential's cell as it was.", "In our tests the cohesive energies of 22 transition metals missed by 0.4 eV per atom on average, and a compound carries its elements' errors in proportion.", "The states at the Fermi level are averaged over about 0.1 eV.", "A label such as V1 counts that element's sites, in the structure's order.", "The formation energy is relative to bcc Ta, bcc V and bcc Mo.", "Our list of phases has no other structure of this formula, so none was compared."], "structure": {"cell": {"a": 4.375, "b": 6.177, "c": 13.067}, "sites": [["Ta", "2a", 0, 0, 0], ["V", "2d", 0.5, 0, 0.5], ["V", "4i", 0, 0, 0.3331], ["V", "4j", 0.5, 0, 0.1679], ["Mo", "4h", 0, 0.2435, 0.5], ["Mo", "8l", 0, 0.2534, 0.1694]], "relaxed_in": "r²SCAN", "before_relaxation": {"source": "a calculated one from the Alexandria database", "space_group": "Immm", "cell": {"a": 4.403, "b": 6.2, "c": 13.142}, "sites": [["Ta", "2a", 0, 0, 0], ["V", "2d", 0.5, 0, 0.5], ["V", "4i", 0, 0, 0.3328], ["V", "4j", 0.5, 0, 0.1679], ["Mo", "4h", 0, 0.2437, 0.5], ["Mo", "8l", 0, 0.2533, 0.1694]]}}, "values": {"formation_energy_eV_per_atom": -0.12, "energy_above_hull_meV_per_atom": 28, "cohesive_energy_eV_per_atom": 5.54, "band_gap_eV": 0.0, "states_at_fermi_level_per_eV_per_atom": 0.64, "unenhanced_sommerfeld_coefficient_mJ_per_K2_per_mol_of_atoms": 1.51, "density_g_per_cm3": 9.51, "volume_Å3_per_atom": 14.72, "magnetic_order": "none", "formation_energy_with_spin_orbit_eV_per_atom": -0.121, "band_gap_with_spin_orbit_eV": 0.0, "states_at_fermi_level_with_spin_orbit_per_eV_per_atom": 0.64, "dimensions_of_bonding": 3, "is_polar": false, "nearest_neighbours_Å": {"V–Mo": 2.62, "Ta–Mo": 2.7}, "neighbours": {"Ta": "8 Mo (4 at 2.70 and 4 at 2.71 Å) and 6 V (2 at 3.09 and 4 at 3.10 Å)", "V1": "8 Mo (4 at 2.65 and 4 at 2.69 Å), 2 Ta at 3.09 Å and 4 V at 3.09 Å", "V2": "8 Mo (4 at 2.65 and 4 at 2.67 Å) and 6 V (2 at 3.07 and 4 at 3.09 Å)", "V3": "8 Mo (2 at 2.62, 4 at 2.69 and 2 at 2.71 Å), 4 V (2 at 3.07 and 2 at 3.09 Å) and 2 Ta at 3.10 Å", "Mo1": "6 V (4 at 2.65 and 2 at 2.71 Å), 2 Ta at 2.70 Å and 6 Mo (1 at 3.01, 4 at 3.11 and 1 at 3.17 Å)", "Mo2": "7 V at 2.62 to 2.69 Å, 1 Ta at 2.71 Å and 6 Mo at 3.04 to 3.13 Å"}, "lowest_mixture_of_other_formulas": [{"formula": "V2Mo3", "space_group": "R-3m", "share_of_atoms": 0.753, "formation_energy_eV_per_atom": -0.137, "structure_is_from": "Alexandria"}, {"formula": "Ta2V3Mo", "space_group": "R-3m", "share_of_atoms": 0.231, "formation_energy_eV_per_atom": -0.18, "structure_is_from": "Alexandria"}, {"formula": "Ta2Mo3", "space_group": "I4/mmm", "share_of_atoms": 0.016, "formation_energy_eV_per_atom": -0.199, "structure_is_from": "Alexandria"}], "energy_above_that_mixture_meV_per_atom": 28}, "notes_on_the_results": {"notes": ["The relaxed crystal is itself among the listed phases, one from Alexandria.", "No lower state came from starting with parallel or opposed spins."]}, "run_times": {"relaxation_and_ground_state": ["The learned potential PET-OMat, first guess at the structure, which DFT may not use (12 atoms): 7 s on 4 vCPUs (AMD EPYC).", "r²SCAN single point, 11 runs (12 atoms): from 13 s (200 k-points, light settings) to 36 s (200 k-points, spin-polarised, light settings) on 4 vCPUs (AMD EPYC), summing to 4.3 min.", "r²SCAN relaxation (12 atoms, 240 k-points, 4 steps): 10 s on 16 vCPUs (AMD EPYC).", "r²SCAN single point with band energies (12 atoms, 243 k-points, bands at 220 k-points): 11 s on 16 vCPUs (AMD EPYC).", "r²SCAN single point with density of states (12 atoms, 135 k-points, 1,080-point k-mesh for the density of states): 13 s on 16 vCPUs (AMD EPYC).", "r²SCAN+SOC single point with density of states (12 atoms, 135 k-points, 1,080-point k-mesh for the density of states): 39 s on 16 vCPUs (AMD EPYC).", "Together these used 37 vCPU-minutes."]}}